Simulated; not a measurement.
{"formula": "Sc3Zr2Ag", "space_group": "P4/mmm", "property": "Bader charges", "method": {"name": "r²SCAN, with Bader's analysis of the density", "program": "our DFT code", "known_error": "In our tests on over 100 crystals, our DFT code's and VASP's mean charges of an element differed by 0.01 e in the median, and by about 0.3 e at most, in perchlorates, where our DFT code's match a calculation with all the electrons."}, "notes": ["Sites are numbered by element in the order of the structure's list, and are given only where an element's atoms differ by 0.05 e or more.", "A Bader charge is not an oxidation state: in a salt it's usually smaller, and in an alloy it also counts how the atoms share the space.", "Our own script averages the atoms' charges, and gives any maximum of the density on a bond between two like atoms of a non-metal or metalloid to those atoms.", "Electrons between the atoms, as in an electride, count as an atom's unless the density has a maximum there."], "structure": {"cell": {"a": 3.238, "c": 12.881}, "sites": [["Sc", "1a", 0, 0, 0], ["Sc", "2g", 0, 0, 0.3512], ["Zr", "2h", 0.5, 0.5, 0.179], ["Ag", "1d", 0.5, 0.5, 0.5]], "relaxed_in": "r²SCAN", "starting_structure": "a calculated one from the Alexandria database"}, "values": {"mean_charges_e": {"Sc": 1.17, "Zr": -1.04, "Ag": -1.42}, "charges_of_unlike_sites_e": {"Sc1": 1.01, "Sc2": 1.25}, "mean_basin_volumes_Å3": {"Sc": 14.2, "Zr": 32.3, "Ag": 27.6}}, "ground_state": {"method": "r²SCAN", "program": "our DFT code", "energy_above_hull_meV_per_atom": 44, "magnetic_order": "none"}, "run_times": {"this_property": ["Our DFT code, r²SCAN single point with Bader charges (6 atoms, 676 k-points): 14 s on 4 vCPUs (AMD EPYC)."]}}